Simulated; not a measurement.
{"formula": "LaSi2P6", "space_group": "Cmc2_1", "property": "point defect", "of": {"defect": "Se on P's site", "site": ["P", "8b", 0.2053, 0.1233, 0.0386]}, "method": {"name": "DD-RSH-CAM supercell at one k-point, with the atoms held where r²SCAN left them after a search in PBEsol, and corrected for its size", "program": "VASP 6.6.1, with our DFT code for the band gap and the permittivities, and pydefect 0.10.1 for the correction", "known_error": "Seventeen donors' levels were 0.19 eV from measured ones on average, but the six deeper than 0.1 eV were 0.4 off and the worst 1.7."}, "notes": ["Charges from +1 to −1 were calculated, in a supercell of 72 atoms whose images lie 10.2 Å apart. There, at one mean-value k-point, away from Γ, VASP relaxed 13 defect structures with PBEsol, and then, with r²SCAN, the best at each charge that the defect held. A relaxation stops, often at its first step in the second functional, once it is predicted to gain under 4 meV more in the first or 8 meV in the second, and that gain is counted. One that runs out of steps may have up to 50 meV left. The size correction (after Kumagai and Oba) uses a static permittivity of 13.4 to 15.2 by axis. Of three sites it is on the one that is lowest at a charge of +1, by 0.76 and 1.70 eV in PBEsol. Its other charges were started only there, and on another site its levels may differ. Of the 16 sites that P has, only three were calculated.", "Only the nearest neighbours are listed, so longer bonds may be left out."], "caution": "Some of these results are doubtful; see the notes after them.", "structure": {"cell": {"a": 10.183, "b": 28.373, "c": 10.474}, "sites": [["La", "4a", 0, 0.0413, 0], ["La", "4a", 0, 0.234, 0.4611], ["La", "4a", 0, 0.31, 0.9804], ["La", "4a", 0, 0.4187, 0.575], ["Si", "8b", 0.1608, 0.0807, 0.3981], ["Si", "8b", 0.1707, 0.4336, 0.2164], ["Si", "8b", 0.1712, 0.1785, 0.1899], ["Si", "8b", 0.1772, 0.1649, 0.8569], ["P", "4a", 0, 0.0429, 0.2981], ["P", "4a", 0, 0.0774, 0.7182], ["P", "4a", 0, 0.1554, 0.7239], ["P", "4a", 0, 0.2267, 0.1732], ["P", "4a", 0, 0.3173, 0.6979], ["P", "4a", 0, 0.3455, 0.3666], ["P", "4a", 0, 0.4257, 0.9362], ["P", "4a", 0, 0.4683, 0.113], ["P", "8b", 0.1537, 0.0478, 0.5964], ["P", "8b", 0.1553, 0.3547, 0.223], ["P", "8b", 0.1604, 0.458, 0.8238], ["P", "8b", 0.1653, 0.2669, 0.6898], ["P", "8b", 0.1995, 0.4707, 0.4014], ["P", "8b", 0.2035, 0.156, 0.3953], ["P", "8b", 0.2053, 0.1233, 0.0386], ["P", "8b", 0.2063, 0.2415, 0.8851]], "relaxed_in": "r²SCAN", "starting_structure": "a calculated one from the Materials Project"}, "values": {"host_band_gap_eV": 1.43, "stable_charges": [1, -1], "transition_levels": [{"charges": "+1/-1", "above_valence_band_eV": 1.23, "below_conduction_band_eV": 0.2}]}, "ground_state": {"method": "r²SCAN", "program": "our DFT code", "energy_above_hull_meV_per_atom": 0, "magnetic_order": "none"}, "notes_on_the_results": {"notes": ["VASP then ran DD-RSH-CAM on two of the defect's structures and on the perfect cell, with the atoms held. Those are the states that were stable in r²SCAN or might become so, and the hybrid hasn't tested any other charge. The valence-band top is the perfect cell's highest level, moved by r²SCAN's step from its k-point to the true top, and the gap of 1.4 eV is DD-RSH-CAM's by our DFT code. DD-RSH-CAM's share of exact exchange falls from 100% at short range to 9% at long range, which is the inverse of the crystal's electronic permittivity, and is half way between at 0.4 Å.", "As the Fermi level rises through the gap, the defect's charge goes from +1 to −1. (+1/−1) lies 1.23 eV above the valence-band top and 0.20 eV below the conduction-band bottom. It takes more than one electron at once (negative U), and there the charge 0 lies 0.14 eV higher by a hydrogen-like estimate.", "Counting from the valence-band top, the study from r²SCAN's energies, in HSE06's gap of 1.5 eV, has (+1/−1) at 1.18 eV. That puts (+1/−1) 0.28 eV below HSE06's conduction-band bottom.", "At a charge of +1, it has 2 Si at 2.39 Å, where P had 2 Si at 2.26 Å. At a charge of −1, it has 2 Si at 2.38 Å, where P had 2 Si at 2.26 Å.", "Much of the conduction-band bottom lies on La, whose 4f levels r²SCAN misplaces, so the defect's levels are less sure than usual.", "The remaining notes are on the crystal's structure and ground state.", "At its size, the gap in r²SCAN is typically 20 to 40% too narrow, by our tests, and can be under half the real one."]}, "run_times": {"this_property": ["Our DFT code, r²SCAN DFPT permittivity and Born charges with their ground state (72 atoms, 3×3×3 k-mesh, further k-points of its own for the field's response): 8.7 min on 16 vCPUs (AMD EPYC).", "Our DFT code, RPA@r²SCAN dielectric matrix at one q-point with its ground state (72 atoms, 1 k-point, 6,312 empty bands, 100 eV screening cutoff): 15 min on 16 vCPUs (AMD EPYC).", "Our DFT code, DD-RSH-CAM single point (72 atoms, 6 k-points): 10 min on 32 vCPUs (AMD EPYC).", "Our DFT code, DD-RSH-CAM's screened stand-in single point with band energies (72 atoms, 6 k-points, bands at 3 k-points): 47 min on 32 vCPUs (AMD EPYC).", "Our DFT code, r²SCAN single point (72 atoms, 15 k-points): 26 s on 16 vCPUs (AMD EPYC).", "Our DFT code, HSE06 single point with band energies (72 atoms, 6 k-points, bands at 3 k-points): 45 min on 32 vCPUs (AMD EPYC).", "Our DFT code, r²SCAN single point with band energies (72 atoms, 15 k-points, bands at 4 k-points): 34 s on 16 vCPUs (AMD EPYC).", "Our DFT code, r²SCAN DFPT Γ-point phonons, permittivity and Born charges with their ground state (72 atoms, 3×3×3 k-mesh, further k-points of its own for the field's response): 34 min on 16 vCPUs (AMD EPYC).", "pydefect, finite-size charge corrections, 14 runs: 2 to 3 s each on 4 vCPUs, summing to 39 s.", "Its runs, timed or not, include those on the perfect crystal, and the semilocal search for the defect's structures."]}}